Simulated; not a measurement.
{"formula": "Ba2PoO4", "space_group": "I4/mmm", "property": "electric field gradients and quadrupole couplings", "method": {"name": "r²SCAN", "program": "our DFT code", "known_error": "In our tests on 74 crystals, 83 quadrupole couplings of various elements lay typically 10% from the measured ones, and within 25% four times in five, though small ones can be far off."}, "notes": ["The gradients are for atoms at rest. Vzz is the tensor's principal value of largest size. A coupling is the size of eQVzz/h, for the isotope's tabulated quadrupole moment Q (Stone, IAEA, INDC(NDS)-0833, 2021). A site's number counts its element's sites in the structure's order.", "Spin–orbit coupling is left out, which can move the gradients at and beside Po. In our tests it moved some heavy elements' by next to nothing, and Bi's in Bi₂Se₃ by over half.", "We haven't compared a gradient at Po with measurement, so the known error doesn't cover it.", "The remaining notes are on the crystal's structure and ground state.", "Nearly all the compounds of Po from which the hull is built are copies of like elements' compounds, so a missing competing phase is likelier than usual.", "The ground state's two gaps alone don't show whether spin–orbit coupling has inverted the bands.", "Without spin–orbit coupling, the gap in r²SCAN of a compound of Pb, Bi or Po can be far wider than the real one, as it is in PbTe and Bi₂Te₃.", "With spin–orbit coupling a gap in r²SCAN is usually too narrow, unless the bands are inverted, so it needn't be nearer the real one than the gap without."], "structure": {"cell": {"a": 4.408, "c": 13.517}, "sites": [["Ba", "4e", 0, 0, 0.3527], ["Po", "2a", 0, 0, 0], ["O", "4c", 0, 0.5, 0], ["O", "4e", 0, 0, 0.1672]], "relaxed_in": "r²SCAN", "starting_structure": "a guess, made by putting other elements into another crystal's structure, with its cell estimated from like compounds, by learned potentials and a fit to DFT's volumes"}, "values": {"sites": {"Ba": {"Vzz_1e21_V_per_m2": -10.9, "asymmetry": 0.0, "isotope": "137Ba", "quadrupole_coupling_size_MHz": 62.0, "highest_NQR_line_MHz": 31.0}, "Po": {"Vzz_1e21_V_per_m2": -14.4, "asymmetry": 0.0}, "O1": {"Vzz_1e21_V_per_m2": 7.18, "asymmetry": 0.13, "Vzz_axis": "at right angles to c (towards a neighbouring Po)", "isotope": "17O", "quadrupole_coupling_size_MHz": 4.45, "highest_NQR_line_MHz": 1.33}, "O2": {"Vzz_1e21_V_per_m2": 1.9, "asymmetry": 0.0, "Vzz_axis": "along c (along its bonds to Ba and Po)", "isotope": "17O", "quadrupole_coupling_size_MHz": 1.17, "highest_NQR_line_MHz": 0.352}}}, "ground_state": {"method": "r²SCAN", "program": "our DFT code", "energy_above_hull_meV_per_atom": 4, "magnetic_order": "none"}, "notes_on_the_results": {"notes": ["By Löwdin's projections, O1's p orbital along the axis of Vzz holds 1.53 electrons, and the two across it 1.76 each on average; O2's p orbital along the axis of Vzz holds 1.60 electrons, and the two across it 1.71 each on average. These counts move charge from anions to cations, so they compare only between sites with like neighbours, and to about 0.03 electron. In our tests such counts followed large changes of a gradient, but not always those of about 10%.", "The remaining notes are on the crystal's structure and ground state.", "An estimate puts this formula's other structure higher. It rests on a stored DFT result in VASP's r²SCAN, shifted by a fit to the scale of our DFT code's r²SCAN. Only the shift depends on a structure that a learned potential relaxed."]}, "run_times": {"this_property": ["Our DFT code, r²SCAN single point with electric field gradients (7 atoms, 288 k-points): 11 s on 4 vCPUs (Intel Xeon).", "Our DFT code, r²SCAN single point (7 atoms, 288 k-points): 12 s on 4 vCPUs (Intel Xeon).", "Together these used 92 vCPU-seconds."]}}